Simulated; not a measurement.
{"formula": "Mn3B7O13Br", "space_group": "F-43c", "property": "refractive index and optical absorption", "method": {"name": "r²SCAN+U by independent particles, moved to HSE06's gap, without excitons, local fields, phonons or spin–orbit coupling", "program": "dft", "known_error": "We have no test on magnets, and in our tests on 54 other crystals with direct gaps over 1.2 eV, it missed the refractive index measured below the gap by 3% on average."}, "notes": ["In a magnet one shift for all transitions is crude, and those within an ion's own shell, which colour many such crystals, are missing.", "The onsets share the error of HSE06's gap. We have no test on such salts of divalent manganese, and in our tests on ten ionic halides without moments, to which it gave 4 to 6 eV, HSE06 was 1.1 to 2.6 eV narrower than the measured band gap.", "The remaining notes are on the crystal's structure and ground state.", "A real form can lie above another if it is made at high pressure or temperature. DFT can also misrank two forms, as r²SCAN puts rutile above anatase, and hcp Co above bcc.", "In our tests on oxides of divalent Mn or Ni, the gap in r²SCAN with a U was mostly too narrow, by up to 1.8 eV.", "r²SCAN+U can choose the wrong magnetic order, or give one to a crystal that really has none."], "values": {"refractive_index_at_long_wavelengths": 1.76, "electronic_permittivity": 3.09, "refractive_index_at_589_nm": 1.78, "abbe_number": 60, "onset_of_direct_absorption_at_1_per_μm_eV": 5.73, "onset_above_band_gap_eV": 0.31, "onset_of_direct_absorption_at_10_per_μm_eV": 6.75, "direct_absorption_at_589_nm_per_μm": 0, "efficiency_of_an_ideal_solar_cell_0.5_μm_thick_by_direct_absorption_percent": 0.0}, "structure": {"cell": {"a": 12.272}, "sites": [["Mn", "24c", 0, 0.25, 0.25], ["B", "24d", 0.25, 0, 0], ["B", "32e", 0.0796, 0.0796, 0.0796], ["O", "8a", 0, 0, 0], ["O", "96h", 0.0219, 0.0943, 0.1799], ["Br", "8b", 0.25, 0.25, 0.25]], "relaxed_in": "r²SCAN+U (U = 1.7 eV on Mn)", "starting_structure": "a calculated one from the Materials Project"}, "ground_state": {"method": "r²SCAN+U", "program": "dft", "energy_above_hull_meV_per_atom": 8, "magnetic_order": "antiferromagnetic"}, "notes_on_the_results": {"notes": ["Every transition is moved up by 1.02 eV, which makes the least direct gap 5.49 eV, as in HSE06. The band gap in HSE06 is 5.43 eV, and without phonons nothing is absorbed between the two.", "The transition across r²SCAN+U's least direct gap, at Γ, is weak: its Kane energy 2|p|²/m is 0.04 eV, as a mean over polarisations. That is summed over the 3 transitions within about 0.03 eV of the lowest. The first transition at that point whose mean Kane energy is 1 eV or more lies 1.57 eV higher.", "Some polarisation reaches 1 per μm at 5.69 eV, and at 5.77 eV all of them do, a spread of 0.08 eV. In between, the strongest absorption falls back to 1.0 per μm, at 5.72 eV.", "Up to 12 eV, the mean ε₂, smoothed by 0.1 eV, has peaks of 0.18 at 6.0 eV, 3.2 at 6.9 eV and 3.8 at 9.9 eV.", "The remaining notes are on the crystal's structure and ground state.", "The crystal lies 8 meV per atom above another structure of this formula, one from the Materials Project in space group Pca2_1."]}, "run_times": {"this_property": ["HSE06 single point with band energies (48 atoms, 16 k-points, bands at 2 k-points, spin-polarised): 70 s on 16 vCPUs (AMD EPYC).", "r²SCAN+U single point with independent-particle optics (48 atoms, 5×5×5 k-mesh, 295 bands, k·p interpolation between the k-points, spin-polarised): 3.4 min on 16 vCPUs (AMD EPYC).", "r²SCAN+U single point with independent-particle optics (48 atoms, 5×5×5 k-mesh, 1 k-point for the optics, 102 empty bands, spin-polarised): 99 s on 16 vCPUs (AMD EPYC).", "Together these used 99 vCPU-minutes."]}}